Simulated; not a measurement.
{"formula": "FrNiBr3", "space_group": "P6_3/mmc", "property": "altermagnetism and spin splitting", "method": {"name": "r²SCAN+U+rVV10 (U = 2.4 eV on Ni)", "program": "dft", "known_error": "Its classing of a given order agreed with a second analysis for all 137 antiferromagnets in our tests, so it is as sure as the calculated order and structure."}, "notes": ["These values belong to the calculated collinear order, which may well not be the real one, and another order would have others.", "The values leave out spin–orbit coupling.", "The remaining notes are on the crystal's structure and ground state.", "Nearly all the compounds of Fr from which the hull is built are copies of like elements' compounds, so a missing competing phase is likelier than usual.", "In our tests on five chlorides and bromides, the gap in r²SCAN with a U was up to 1.5 eV too narrow.", "With spin–orbit coupling a gap in r²SCAN+U+rVV10 is usually too narrow, so it needn't be nearer the real one than the gap without.", "r²SCAN+U+rVV10 can choose the wrong magnetic order, or give one to a crystal that really has none."], "structure": {"cell": {"a": 7.554, "c": 6.245}, "sites": [["Fr", "2c", "1/3", "2/3", 0.25], ["Ni", "2a", 0, 0, 0], ["Br", "6h", 0.8442, 0.6884, 0.25]], "relaxed_in": "r²SCAN+U+rVV10 (U = 2.4 eV on Ni)", "starting_structure": "a guess, made by putting other elements into another crystal's structure, with its cell estimated from like compounds, by learned potentials and a fit to DFT's volumes"}, "values": {"is_altermagnet": false, "largest_spin_moment_within_a_sphere_μB": 1.63, "best_other_order_less_best_altermagnet_meV_per_magnetic_atom": -0.8}, "ground_state": {"method": "r²SCAN+U+rVV10", "program": "dft", "energy_above_hull_meV_per_atom": 0, "magnetic_order": "antiferromagnetic"}, "notes_on_the_results": {"notes": ["In the calculated order, spins are opposed in all of the Ni–Ni pairs at 3.12 Å. The real crystal's pattern can be another.", "It isn't an altermagnet, since a translation takes one spin's atoms to the other's, which makes the two spins' bands the same at every k-point. Of the orders that were searched, the best altermagnet lies 0.8 meV per Ni higher. That compares the best order of each sort on the structure and k-points of the search's rougher runs, and so leaves out what each gains by relaxing. The two oppose about the same shares of the near pairs of spins, so a list of orders by those shares may show them as one."]}}